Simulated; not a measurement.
{"material": "amorphous Hf₀.₇Ga₀.₃O₁.₈₅ on GaN", "family": "amorphous insulators on GaN and silicon carbide", "design": {"channel": "GaN", "host": "Hf", "guest": "Ga", "share": 0.3, "nitrogen": 0}, "what": "one periodic stack of amorphous Hf₀.₇Ga₀.₃O₁.₈₅ and GaN(0001), with two interfaces", "formula": "Ga132Hf28H18N120O83", "method": "Quenched from the melt with the learned potential PET-MAD, and partly relaxed in r²SCAN with the channel's inner planes held. The barriers use this stack's line-up, HSE06 edges for the channel, and dielectric-dependent PBE0 edges for the vibrating glass. The channel is two mirrored halves, whose backs are capped with hydrogen and face each other across a gap.", "check_against_measurements": {"summary": "Barriers for holes were compared with 18 photoemission values from three groups, mostly of simple oxides on GaN. A change of insulator within one group's values was 0.63 eV off, against 1.03 eV for predicting no change, but among the metal oxides alone it was hardly better than predicting no change. Barriers for electrons failed the same check (1.6 eV off, no better than no change), and oxynitrides, the interface's own dipole and the other properties are unchecked.", "properties": {"barrier for holes": {"bar": "missed, with an error in a change of 0.63 eV, where 0.5 was allowed and predicting no change gives 1.03", "least_change_taken_as_resolved": "0.65 eV"}}, "failed": {"barrier for electrons": "an error in a change of 1.63 eV, against a bar of 0.50 and 1.60 for predicting no change"}}, "known_limit": "Against 12 measured cases on GaN and SiC, ten of this method's conduction edges were within about 0.8 eV, as often high as low. MgO's was about 3 eV too low, and that of an oxide of Al and Ti 1.5 eV too high. So a change in the barrier for electrons between insulators was no better than predicting none.", "caveats": ["By our own rule, a cell is partly crystallised if its cations' strongest Bragg peak is over half a perfect crystal's. Glassy ones have 0.15 to 0.4 of it, and some lie between.", "The hybrid's gaps of these glasses can miss those of real films by about 2 eV either way. Silica's is 9.9 eV against a measured 8.9 (Afanas'ev and Stesmans, 2000), and MgO's barriers on GaN are 2.3 eV for holes and 0.1 for electrons, against a measured 1.2 and 2.8 (Supardan and colleagues, 2019)."], "against_photoemission": "This very pair wasn't compared. In the check's HfO₂ on GaN, the barrier for holes is 0.31 eV above the median of 2 series of measurements (whose values span 1.3 eV). This design may miss by another amount.", "quench_ps": 13.8, "partly_crystallised": false, "strongest_bragg_peak_of_the_cations": 0.25, "barriers_ev": {"electrons": 1.347, "holes": 1.467}, "r2scan_gap_at_one_k_point_ev": 2.429, "largest_force_left_ev_angstrom": 0.037, "structure_from_learned_potential": {"lattice_angstrom": [[9.567, 5.524, 0.0], [-9.567, 5.524, 0.0], [0.0, 0.0, 46.474]], "sites_fractional": [["Ga", 0.0023, 0.5003, 0.6035], ["Ga", 0.1642, 0.8315, 0.6059], ["Ga", 0.9943, 0.992, 0.604], ["Ga", 0.1667, 0.329, 0.6056], ["Ga", 0.3355, 0.6653, 0.6058], ["Ga", 0.3336, 0.1661, 0.6016], ["Ga", 0.5, 0.4999, 0.6058], ["Ga", 0.6659, 0.8303, 0.6028], ["Ga", 0.5011, 0.9922, 0.5999], ["Ga", 0.6709, 0.3334, 0.6009], ["Ga", 0.8341, 0.66, 0.6024], ["Ga", 0.8345, 0.1642, 0.6035], ["N", 0.1695, 0.6681, 0.5913], ["N", 0.3311, 0.9963, 0.5902], ["N", 0.1627, 0.1607, 0.5905], ["N", 0.3307, 0.496, 0.591], ["N", 0.4997, 0.8259, 0.5885], ["N", 0.5018, 0.3343, 0.5896], ["N", 0.6667, 0.6625, 0.5902], ["N", 0.8321, 0.9976, 0.5896], ["N", 0.6689, 0.1637, 0.5885], ["N", 0.8368, 0.4978, 0.5884], ["N", 0.9998, 0.8306, 0.5898], ["N", 0.0034, 0.3332, 0.5906], ["Ga", 0.1678, 0.6674, 0.5488], ["Ga", 0.332, 0.9988, 0.5479], ["Ga", 0.1655, 0.1661, 0.5481], ["Ga", 0.3329, 0.4994, 0.5489], ["Ga", 0.4998, 0.8312, 0.5472], ["Ga", 0.5004, 0.3345, 0.5477], ["Ga", 0.6662, 0.6655, 0.5482], ["Ga", 0.8331, 0.9997, 0.5478], ["Ga", 0.6676, 0.1665, 0.5471], ["Ga", 0.8343, 0.5002, 0.5471], ["Ga", 0.0005, 0.8333, 0.548], ["Ga", 0.001, 0.3336, 0.5483], ["N", 0.0, 0.5, 0.5341], ["N", 0.1667, 0.8333, 0.5341], ["N", 0.0, 0.0, 0.5341], ["N", 0.1667, 0.3333, 0.5341], ["N", 0.3333, 0.6667, 0.5341], ["N", 0.3333, 0.1667, 0.5341], ["N", 0.5, 0.5, 0.5341], ["N", 0.6667, 0.8333, 0.5341], ["N", 0.5, 0.0, 0.5341], ["N", 0.6667, 0.3333, 0.5341], ["N", 0.8333, 0.6667, 0.5341], ["N", 0.8333, 0.1667, 0.5341], ["Ga", 0.0, 0.5, 0.492], ["Ga", 0.1667, 0.8333, 0.492], ["Ga", 0.0, 0.0, 0.492], ["Ga", 0.1667, 0.3333, 0.492], ["Ga", 0.3333, 0.6667, 0.492], ["Ga", 0.3333, 0.1667, 0.492], ["Ga", 0.5, 0.5, 0.492], ["Ga", 0.6667, 0.8333, 0.492], ["Ga", 0.5, 0.0, 0.492], ["Ga", 0.6667, 0.3333, 0.492], ["Ga", 0.8333, 0.6667, 0.492], ["Ga", 0.8333, 0.1667, 0.492], ["N", 0.1667, 0.6667, 0.4782], ["N", 0.3333, 1.0, 0.4782], ["N", 0.1667, 0.1667, 0.4782], ["N", 0.3333, 0.5, 0.4782], ["N", 0.5, 0.8333, 0.4782], ["N", 0.5, 0.3333, 0.4782], ["N", 0.6667, 0.6667, 0.4782], ["N", 0.8333, 1.0, 0.4782], ["N", 0.6667, 0.1667, 0.4782], ["N", 0.8333, 0.5, 0.4782], ["N", 0.0, 0.8333, 0.4782], ["N", 1.0, 0.3333, 0.4782], ["Ga", 0.1667, 0.6667, 0.4361], ["Ga", 0.3333, 1.0, 0.4361], ["Ga", 0.1667, 0.1667, 0.4361], ["Ga", 0.3333, 0.5, 0.4361], ["Ga", 0.5, 0.8333, 0.4361], ["Ga", 0.5, 0.3333, 0.4361], ["Ga", 0.6667, 0.6667, 0.4361], ["Ga", 0.8333, 1.0, 0.4361], ["Ga", 0.6667, 0.1667, 0.4361], ["Ga", 0.8333, 0.5, 0.4361], ["Ga", 0.0, 0.8333, 0.4361], ["Ga", 1.0, 0.3333, 0.4361], ["N", 0.0, 0.5, 0.4223], ["N", 0.1667, 0.8333, 0.4223], ["N", 0.0, 0.0, 0.4223], ["N", 0.1667, 0.3333, 0.4223], ["N", 0.3333, 0.6667, 0.4223], ["N", 0.3333, 0.1667, 0.4223], ["N", 0.5, 0.5, 0.4223], ["N", 0.6667, 0.8333, 0.4223], ["N", 0.5, 0.0, 0.4223], ["N", 0.6667, 0.3333, 0.4223], ["N", 0.8333, 0.6667, 0.4223], ["N", 0.8333, 0.1667, 0.4223], ["Ga", 0.0, 0.5, 0.3802], ["Ga", 0.1667, 0.8333, 0.3802], ["Ga", 0.0, 0.0, 0.3802], ["Ga", 0.1667, 0.3333, 0.3802], ["Ga", 0.3333, 0.6667, 0.3802], ["Ga", 0.3333, 0.1667, 0.3802], ["Ga", 0.5, 0.5, 0.3802], ["Ga", 0.6667, 0.8333, 0.3802], ["Ga", 0.5, 0.0, 0.3802], ["Ga", 0.6667, 0.3333, 0.3802], ["Ga", 0.8333, 0.6667, 0.3802], ["Ga", 0.8333, 0.1667, 0.3802], ["N", 0.1667, 0.6667, 0.3664], ["N", 0.3333, 1.0, 0.3664], ["N", 0.1667, 0.1667, 0.3664], ["N", 0.3333, 0.5, 0.3664], ["N", 0.5, 0.8333, 0.3664], ["N", 0.5, 0.3333, 0.3664], ["N", 0.6667, 0.6667, 0.3664], ["N", 0.8333, 1.0, 0.3664], ["N", 0.6667, 0.1667, 0.3664], ["N", 0.8333, 0.5, 0.3664], ["N", 0.0, 0.8333, 0.3664], ["N", 1.0, 0.3333, 0.3664], ["H", 0.3333, 1.0, 0.3445], ["H", 0.1667, 0.1667, 0.3445], ["H", 0.3333, 0.5, 0.3445], ["H", 0.5, 0.8333, 0.3445], ["H", 0.6667, 0.6667, 0.3445], ["H", 0.6667, 0.1667, 0.3445], ["H", 0.8333, 0.5, 0.3445], ["H", 0.0, 0.8333, 0.3445], ["H", 1.0, 0.3333, 0.3445], ["Ga", 0.0009, 0.5033, 0.9976], ["Ga", 0.1654, 0.8358, 0.0031], ["Ga", 0.9951, 0.9997, 0.9996], ["Ga", 0.1621, 0.3364, 0.0008], ["Ga", 0.335, 0.6707, 0.9998], ["Ga", 0.3257, 0.1693, 0.0004], ["Ga", 0.4946, 0.4979, 0.9996], ["Ga", 0.6678, 0.8345, 0.9997], ["Ga", 0.4974, 0.0058, 0.0012], ["Ga", 0.6625, 0.3314, 0.0017], ["Ga", 0.8309, 0.6682, 0.0014], ["Ga", 0.8295, 0.17, 0.9969], ["N", 0.1678, 0.6682, 0.0141], ["N", 0.3321, 0.0054, 0.0146], ["N", 0.1598, 0.1656, 0.0143], ["N", 0.3325, 0.5043, 0.0136], ["N", 0.5013, 0.8382, 0.013], ["N", 0.4944, 0.3313, 0.0143], ["N", 0.6626, 0.6668, 0.014], ["N", 0.8312, 0.0037, 0.0128], ["N", 0.6647, 0.1669, 0.0144], ["N", 0.8325, 0.5013, 0.0132], ["N", 0.9966, 0.8348, 0.0141], ["N", 0.993, 0.335, 0.0132], ["Ga", 0.1666, 0.6656, 0.0559], ["Ga", 0.334, 0.0015, 0.0564], ["Ga", 0.1658, 0.1664, 0.056], ["Ga", 0.3335, 0.5006, 0.0557], ["Ga", 0.5004, 0.8338, 0.0555], ["Ga", 0.4992, 0.3329, 0.056], ["Ga", 0.6658, 0.6666, 0.0559], ["Ga", 0.8334, 0.0014, 0.0551], ["Ga", 0.6674, 0.1666, 0.056], ["Ga", 0.8342, 0.5002, 0.0555], ["Ga", 0.9994, 0.834, 0.0562], ["Ga", 0.9983, 0.3334, 0.055], ["N", 0.0, 0.5, 0.0697], ["N", 0.1667, 0.8333, 0.0697], ["N", 0.0, 0.0, 0.0697], ["N", 0.1667, 0.3333, 0.0697], ["N", 0.3333, 0.6667, 0.0697], ["N", 0.3333, 0.1667, 0.0697], ["N", 0.5, 0.5, 0.0697], ["N", 0.6667, 0.8333, 0.0697], ["N", 0.5, 0.0, 0.0697], ["N", 0.6667, 0.3333, 0.0697], ["N", 0.8333, 0.6667, 0.0697], ["N", 0.8333, 0.1667, 0.0697], ["Ga", 0.0, 0.5, 0.1118], ["Ga", 0.1667, 0.8333, 0.1118], ["Ga", 0.0, 0.0, 0.1118], ["Ga", 0.1667, 0.3333, 0.1118], ["Ga", 0.3333, 0.6667, 0.1118], ["Ga", 0.3333, 0.1667, 0.1118], ["Ga", 0.5, 0.5, 0.1118], ["Ga", 0.6667, 0.8333, 0.1118], ["Ga", 0.5, 0.0, 0.1118], ["Ga", 0.6667, 0.3333, 0.1118], ["Ga", 0.8333, 0.6667, 0.1118], ["Ga", 0.8333, 0.1667, 0.1118], ["N", 0.1667, 0.6667, 0.1255], ["N", 0.3333, 1.0, 0.1255], ["N", 0.1667, 0.1667, 0.1255], ["N", 0.3333, 0.5, 0.1255], ["N", 0.5, 0.8333, 0.1255], ["N", 0.5, 0.3333, 0.1255], ["N", 0.6667, 0.6667, 0.1255], ["N", 0.8333, 1.0, 0.1255], ["N", 0.6667, 0.1667, 0.1255], ["N", 0.8333, 0.5, 0.1255], ["N", 0.0, 0.8333, 0.1255], ["N", 1.0, 0.3333, 0.1255], ["Ga", 0.1667, 0.6667, 0.1677], ["Ga", 0.3333, 1.0, 0.1677], ["Ga", 0.1667, 0.1667, 0.1677], ["Ga", 0.3333, 0.5, 0.1677], ["Ga", 0.5, 0.8333, 0.1677], ["Ga", 0.5, 0.3333, 0.1677], ["Ga", 0.6667, 0.6667, 0.1677], ["Ga", 0.8333, 1.0, 0.1677], ["Ga", 0.6667, 0.1667, 0.1677], ["Ga", 0.8333, 0.5, 0.1677], ["Ga", 0.0, 0.8333, 0.1677], ["Ga", 1.0, 0.3333, 0.1677], ["N", 0.0, 0.5, 0.1814], ["N", 0.1667, 0.8333, 0.1814], ["N", 0.0, 0.0, 0.1814], ["N", 0.1667, 0.3333, 0.1814], ["N", 0.3333, 0.6667, 0.1814], ["N", 0.3333, 0.1667, 0.1814], ["N", 0.5, 0.5, 0.1814], ["N", 0.6667, 0.8333, 0.1814], ["N", 0.5, 0.0, 0.1814], ["N", 0.6667, 0.3333, 0.1814], ["N", 0.8333, 0.6667, 0.1814], ["N", 0.8333, 0.1667, 0.1814], ["Ga", 0.0, 0.5, 0.2235], ["Ga", 0.1667, 0.8333, 0.2235], ["Ga", 0.0, 0.0, 0.2235], ["Ga", 0.1667, 0.3333, 0.2235], ["Ga", 0.3333, 0.6667, 0.2235], ["Ga", 0.3333, 0.1667, 0.2235], ["Ga", 0.5, 0.5, 0.2235], ["Ga", 0.6667, 0.8333, 0.2235], ["Ga", 0.5, 0.0, 0.2235], ["Ga", 0.6667, 0.3333, 0.2235], ["Ga", 0.8333, 0.6667, 0.2235], ["Ga", 0.8333, 0.1667, 0.2235], ["N", 0.1667, 0.6667, 0.2373], ["N", 0.3333, 1.0, 0.2373], ["N", 0.1667, 0.1667, 0.2373], ["N", 0.3333, 0.5, 0.2373], ["N", 0.5, 0.8333, 0.2373], ["N", 0.5, 0.3333, 0.2373], ["N", 0.6667, 0.6667, 0.2373], ["N", 0.8333, 1.0, 0.2373], ["N", 0.6667, 0.1667, 0.2373], ["N", 0.8333, 0.5, 0.2373], ["N", 0.0, 0.8333, 0.2373], ["N", 1.0, 0.3333, 0.2373], ["H", 0.3333, 1.0, 0.2593], ["H", 0.1667, 0.1667, 0.2593], ["H", 0.3333, 0.5, 0.2593], ["H", 0.5, 0.8333, 0.2593], ["H", 0.6667, 0.6667, 0.2593], ["H", 0.6667, 0.1667, 0.2593], ["H", 0.8333, 0.5, 0.2593], ["H", 0.0, 0.8333, 0.2593], ["H", 1.0, 0.3333, 0.2593], ["O", 0.7573, 0.2112, 0.8911], ["O", 0.8671, 0.1812, 0.6429], ["Hf", 0.3867, 0.1736, 0.875], ["O", 0.7226, 0.4017, 0.7822], ["O", 0.3564, 0.5285, 0.8058], ["Hf", 0.0607, 0.8424, 0.7641], ["Hf", 0.4437, 0.7585, 0.7408], ["O", 0.8435, 0.3852, 0.8411], ["O", 0.0769, 0.4902, 0.8012], ["O", 0.357, 0.1821, 0.642], ["Hf", 0.8365, 0.8328, 0.9316], ["O", 0.6942, 0.5204, 0.7282], ["O", 0.3219, 0.753, 0.8286], ["O", 0.5764, 0.9268, 0.8466], ["Hf", 0.8119, 0.4334, 0.744], ["Hf", 0.6794, 0.2614, 0.8116], ["Ga", 0.4258, 0.9489, 0.8348], ["Hf", 0.5102, 0.1437, 0.6567], ["O", 0.7913, 0.1682, 0.9584], ["O", 0.4333, 0.1671, 0.7435], ["O", 0.3808, 0.0384, 0.6903], ["O", 0.0958, 0.1907, 0.9089], ["O", 0.9954, 0.8968, 0.8569], ["O", 0.2161, 0.8353, 0.787], ["O", 0.9856, 0.5, 0.6434], ["O", 0.2477, 0.6088, 0.7486], ["Ga", 0.8127, 0.7881, 0.6593], ["O", 0.9864, 0.6394, 0.7477], ["Hf", 0.2948, 0.3954, 0.8426], ["O", 0.1475, 0.7137, 0.6941], ["O", 0.4765, 0.6042, 0.8567], ["O", 0.1315, 0.2905, 0.8073], ["Hf", 0.168, 0.922, 0.6854], ["O", 0.8922, 0.4868, 0.6976], ["Hf", 0.4976, 0.5035, 0.7224], ["O", 0.1637, 0.9376, 0.7282], ["O", 0.2799, 0.1404, 0.96], ["O", 0.6563, 0.3273, 0.9619], ["O", 0.6715, 0.8182, 0.6427], ["O", 0.7112, 0.3991, 0.9099], ["O", 0.9762, 0.2903, 0.6922], ["Hf", 0.12, 0.675, 0.8144], ["O", 0.9047, 0.1275, 0.8538], ["Hf", 0.7171, 0.023, 0.879], ["Ga", 0.3438, 0.3311, 0.6602], ["Ga", 0.1296, 0.1752, 0.9458], ["O", 0.1829, 0.846, 0.9639], ["O", 0.5934, 0.6967, 0.7455], ["O", 0.9824, 0.9936, 0.9585], ["O", 0.2252, 0.1858, 0.8518], ["Hf", 0.6663, 0.5002, 0.9417], ["O", 0.3894, 0.3271, 0.6987], ["O", 0.4815, 0.4944, 0.6452], ["Hf", 0.7276, 0.8397, 0.7744], ["Hf", 0.1867, 0.4128, 0.7718], ["O", 0.8081, 0.1982, 0.8038], ["O", 0.3532, 0.3943, 0.7521], ["O", 0.6575, 0.1894, 0.6867], ["O", 0.5907, 0.9652, 0.9134], ["Hf", 0.6693, 0.1937, 0.9318], ["O", 0.9957, 0.4029, 0.7449], ["O", 0.1368, 0.8272, 0.6456], ["O", 0.2361, 0.8015, 0.9133], ["O", 0.5312, 0.8089, 0.7834], ["Hf", 0.8482, 0.3301, 0.6681], ["Hf", 0.5327, 0.0783, 0.7212], ["Ga", 0.7374, 0.3713, 0.8727], ["Hf", 0.861, 0.7243, 0.8367], ["O", 0.4828, 0.0787, 0.8048], ["O", 0.158, 0.3293, 0.9627], ["O", 0.7265, 0.5511, 0.8581], ["O", 0.6768, 0.7048, 0.69], ["O", 0.4316, 0.3753, 0.8768], ["O", 0.6636, 0.6427, 0.9123], ["O", 0.9651, 0.7883, 0.9108], ["Hf", 0.1184, 0.8311, 0.8836], ["O", 0.8327, 0.9465, 0.8968], ["O", 0.5025, 0.474, 0.9612], ["O", 0.7273, 0.2186, 0.7385], ["O", 0.024, 0.5363, 0.9589], ["O", 0.571, 0.2399, 0.8521], ["O", 0.4084, 0.6069, 0.705], ["Hf", 0.3098, 0.0058, 0.9368], ["O", 0.4886, 0.011, 0.9595], ["O", 0.5078, 0.9884, 0.6391], ["O", 0.1491, 0.1014, 0.6917], ["O", 0.8698, 0.0336, 0.703], ["Ga", 0.1761, 0.6875, 0.9464], ["O", 0.8405, 0.6519, 0.6421], ["Hf", 0.8995, 0.1788, 0.7326], ["O", 0.3635, 0.6848, 0.6444], ["Ga", 0.5218, 0.8597, 0.946], ["O", 0.7195, 0.7715, 0.8166], ["O", 0.308, 0.9718, 0.8579], ["O", 0.4271, 0.9294, 0.7507], ["Ga", 0.9896, 0.645, 0.6663], ["O", 0.8125, 0.6732, 0.9612], ["O", 0.4732, 0.1459, 0.9119], ["Ga", 0.0941, 0.5877, 0.7246], ["Hf", 0.5103, 0.745, 0.6723], ["O", 0.1423, 0.4044, 0.8584], ["O", 0.956, 0.7199, 0.8017], ["O", 0.6654, 0.835, 0.959], ["Ga", 0.3568, 0.0253, 0.7744], ["O", 0.8701, 0.8121, 0.7511], ["O", 0.2, 0.0579, 0.7736], ["O", 0.035, 0.6832, 0.8523], ["O", 0.2095, 0.0332, 0.9013], ["Ga", 0.8041, 0.7104, 0.7172], ["Hf", 0.0405, 0.0872, 0.8743], ["Hf", 0.978, 0.309, 0.829], ["O", 0.3511, 0.7084, 0.9588], ["Ga", 0.5825, 0.5532, 0.8788], ["O", 0.8001, 0.0247, 0.7612], ["Hf", 0.2462, 0.1713, 0.7332], ["Hf", 0.9947, 0.1352, 0.6705], ["O", 0.5231, 0.8843, 0.7043], ["Hf", 0.4875, 0.7205, 0.8228], ["O", 0.1703, 0.293, 0.6458], ["O", 0.9443, 0.782, 0.6892], ["O", 0.9582, 0.968, 0.6441], ["O", 0.0975, 0.2277, 0.7457], ["O", 0.6825, 0.3155, 0.6402]]}, "structure_after_r2scan": {"lattice_angstrom": [[9.567, 5.524, 0.0], [-9.567, 5.524, 0.0], [0.0, 0.0, 46.474]], "sites_fractional": [["Ga", 0.0039, 0.5006, 0.6035], ["Ga", 0.1659, 0.8316, 0.6061], ["Ga", 0.9965, 0.9926, 0.6041], ["Ga", 0.1691, 0.3299, 0.6056], ["Ga", 0.3372, 0.6652, 0.6059], ["Ga", 0.3352, 0.1659, 0.6019], ["Ga", 0.5018, 0.4995, 0.6056], ["Ga", 0.6682, 0.8304, 0.6028], ["Ga", 0.5031, 0.9911, 0.6004], ["Ga", 0.6722, 0.3334, 0.6008], ["Ga", 0.8357, 0.6602, 0.6029], ["Ga", 0.8363, 0.1645, 0.6036], ["N", 0.1714, 0.6684, 0.5914], ["N", 0.3336, 0.9963, 0.5905], ["N", 0.1648, 0.1612, 0.5906], ["N", 0.3328, 0.4965, 0.591], ["N", 0.5016, 0.8256, 0.5886], ["N", 0.5031, 0.3337, 0.5895], ["N", 0.6687, 0.6627, 0.5902], ["N", 0.8343, 0.998, 0.5897], ["N", 0.6701, 0.1631, 0.5887], ["N", 0.8383, 0.4982, 0.5885], ["N", 0.0015, 0.8307, 0.59], ["N", 0.0051, 0.3335, 0.5907], ["Ga", 0.168, 0.6675, 0.5488], ["Ga", 0.3323, 0.9989, 0.548], ["Ga", 0.1657, 0.1662, 0.5482], ["Ga", 0.3331, 0.4997, 0.5489], ["Ga", 0.4999, 0.8312, 0.5473], ["Ga", 0.5005, 0.3345, 0.5477], ["Ga", 0.6665, 0.6655, 0.5482], ["Ga", 0.8334, 0.9999, 0.5478], ["Ga", 0.6677, 0.1663, 0.5472], ["Ga", 0.8345, 0.5004, 0.5471], ["Ga", 0.0006, 0.8333, 0.5481], ["Ga", 0.0013, 0.3338, 0.5484], ["N", 0.0, 0.5, 0.5341], ["N", 0.1667, 0.8333, 0.5341], ["N", 0.0, 0.0, 0.5341], ["N", 0.1667, 0.3333, 0.5341], ["N", 0.3333, 0.6667, 0.5341], ["N", 0.3333, 0.1667, 0.5341], ["N", 0.5, 0.5, 0.5341], ["N", 0.6667, 0.8333, 0.5341], ["N", 0.5, 0.0, 0.5341], ["N", 0.6667, 0.3333, 0.5341], ["N", 0.8333, 0.6667, 0.5341], ["N", 0.8333, 0.1667, 0.5341], ["Ga", 0.0, 0.5, 0.492], ["Ga", 0.1667, 0.8333, 0.492], ["Ga", 0.0, 0.0, 0.492], ["Ga", 0.1667, 0.3333, 0.492], ["Ga", 0.3333, 0.6667, 0.492], ["Ga", 0.3333, 0.1667, 0.492], ["Ga", 0.5, 0.5, 0.492], ["Ga", 0.6667, 0.8333, 0.492], ["Ga", 0.5, 0.0, 0.492], ["Ga", 0.6667, 0.3333, 0.492], ["Ga", 0.8333, 0.6667, 0.492], ["Ga", 0.8333, 0.1667, 0.492], ["N", 0.1667, 0.6667, 0.4782], ["N", 0.3333, 1.0, 0.4782], ["N", 0.1667, 0.1667, 0.4782], ["N", 0.3333, 0.5, 0.4782], ["N", 0.5, 0.8333, 0.4782], ["N", 0.5, 0.3333, 0.4782], ["N", 0.6667, 0.6667, 0.4782], ["N", 0.8333, 1.0, 0.4782], ["N", 0.6667, 0.1667, 0.4782], ["N", 0.8333, 0.5, 0.4782], ["N", 0.0, 0.8333, 0.4782], ["N", 1.0, 0.3333, 0.4782], ["Ga", 0.1667, 0.6667, 0.4361], ["Ga", 0.3333, 1.0, 0.4361], ["Ga", 0.1667, 0.1667, 0.4361], ["Ga", 0.3333, 0.5, 0.4361], ["Ga", 0.5, 0.8333, 0.4361], ["Ga", 0.5, 0.3333, 0.4361], ["Ga", 0.6667, 0.6667, 0.4361], ["Ga", 0.8333, 1.0, 0.4361], ["Ga", 0.6667, 0.1667, 0.4361], ["Ga", 0.8333, 0.5, 0.4361], ["Ga", 0.0, 0.8333, 0.4361], ["Ga", 1.0, 0.3333, 0.4361], ["N", 0.0, 0.5, 0.4223], ["N", 0.1667, 0.8333, 0.4223], ["N", 0.0, 0.0, 0.4223], ["N", 0.1667, 0.3333, 0.4223], ["N", 0.3333, 0.6667, 0.4223], ["N", 0.3333, 0.1667, 0.4223], ["N", 0.5, 0.5, 0.4223], ["N", 0.6667, 0.8333, 0.4223], ["N", 0.5, 0.0, 0.4223], ["N", 0.6667, 0.3333, 0.4223], ["N", 0.8333, 0.6667, 0.4223], ["N", 0.8333, 0.1667, 0.4223], ["Ga", 0.0, 0.5, 0.3802], ["Ga", 0.1667, 0.8333, 0.3802], ["Ga", 0.0, 0.0, 0.3802], ["Ga", 0.1667, 0.3333, 0.3802], ["Ga", 0.3333, 0.6667, 0.3802], ["Ga", 0.3333, 0.1667, 0.3802], ["Ga", 0.5, 0.5, 0.3802], ["Ga", 0.6667, 0.8333, 0.3802], ["Ga", 0.5, 0.0, 0.3802], ["Ga", 0.6667, 0.3333, 0.3802], ["Ga", 0.8333, 0.6667, 0.3802], ["Ga", 0.8333, 0.1667, 0.3802], ["N", 0.1667, 0.6667, 0.3664], ["N", 0.3333, 1.0, 0.3664], ["N", 0.1667, 0.1667, 0.3664], ["N", 0.3333, 0.5, 0.3664], ["N", 0.5, 0.8333, 0.3664], ["N", 0.5, 0.3333, 0.3664], ["N", 0.6667, 0.6667, 0.3664], ["N", 0.8333, 1.0, 0.3664], ["N", 0.6667, 0.1667, 0.3664], ["N", 0.8333, 0.5, 0.3664], ["N", 0.0, 0.8333, 0.3664], ["N", 1.0, 0.3333, 0.3664], ["H", 0.3333, 1.0, 0.3445], ["H", 0.1667, 0.1667, 0.3445], ["H", 0.3333, 0.5, 0.3445], ["H", 0.5, 0.8333, 0.3445], ["H", 0.6667, 0.6667, 0.3445], ["H", 0.6667, 0.1667, 0.3445], ["H", 0.8333, 0.5, 0.3445], ["H", 0.0, 0.8333, 0.3445], ["H", 1.0, 0.3333, 0.3445], ["Ga", 0.0018, 0.5045, 0.9976], ["Ga", 0.166, 0.8367, 0.003], ["Ga", 0.996, 0.0009, 0.9996], ["Ga", 0.1627, 0.3373, 0.0009], ["Ga", 0.3361, 0.6719, 0.9997], ["Ga", 0.3263, 0.1696, 0.0004], ["Ga", 0.4956, 0.4989, 0.9997], ["Ga", 0.6685, 0.8353, 0.9996], ["Ga", 0.4983, 0.0068, 0.001], ["Ga", 0.6633, 0.3325, 0.0018], ["Ga", 0.8314, 0.6689, 0.0014], ["Ga", 0.8302, 0.1709, 0.9971], ["N", 0.1689, 0.6694, 0.0141], ["N", 0.333, 0.0062, 0.0145], ["N", 0.1609, 0.1666, 0.0144], ["N", 0.3333, 0.5053, 0.0135], ["N", 0.5023, 0.8394, 0.013], ["N", 0.495, 0.332, 0.0143], ["N", 0.6634, 0.6678, 0.0141], ["N", 0.832, 0.0044, 0.0128], ["N", 0.6652, 0.168, 0.0144], ["N", 0.8333, 0.5022, 0.0132], ["N", 0.9974, 0.8357, 0.014], ["N", 0.9939, 0.3362, 0.0132], ["Ga", 0.1667, 0.6658, 0.0558], ["Ga", 0.3341, 0.0017, 0.0563], ["Ga", 0.1658, 0.1664, 0.056], ["Ga", 0.3336, 0.5008, 0.0556], ["Ga", 0.5005, 0.834, 0.0555], ["Ga", 0.4991, 0.333, 0.056], ["Ga", 0.6658, 0.6667, 0.0558], ["Ga", 0.8333, 0.0014, 0.0551], ["Ga", 0.6673, 0.1668, 0.0559], ["Ga", 0.8343, 0.5004, 0.0555], ["Ga", 0.9993, 0.834, 0.0562], ["Ga", 0.9982, 0.3335, 0.0551], ["N", 0.0, 0.5, 0.0697], ["N", 0.1667, 0.8333, 0.0697], ["N", 0.0, 0.0, 0.0697], ["N", 0.1667, 0.3333, 0.0697], ["N", 0.3333, 0.6667, 0.0697], ["N", 0.3333, 0.1667, 0.0697], ["N", 0.5, 0.5, 0.0697], ["N", 0.6667, 0.8333, 0.0697], ["N", 0.5, 0.0, 0.0697], ["N", 0.6667, 0.3333, 0.0697], ["N", 0.8333, 0.6667, 0.0697], ["N", 0.8333, 0.1667, 0.0697], ["Ga", 0.0, 0.5, 0.1118], ["Ga", 0.1667, 0.8333, 0.1118], ["Ga", 0.0, 0.0, 0.1118], ["Ga", 0.1667, 0.3333, 0.1118], ["Ga", 0.3333, 0.6667, 0.1118], ["Ga", 0.3333, 0.1667, 0.1118], ["Ga", 0.5, 0.5, 0.1118], ["Ga", 0.6667, 0.8333, 0.1118], ["Ga", 0.5, 0.0, 0.1118], ["Ga", 0.6667, 0.3333, 0.1118], ["Ga", 0.8333, 0.6667, 0.1118], ["Ga", 0.8333, 0.1667, 0.1118], ["N", 0.1667, 0.6667, 0.1255], ["N", 0.3333, 1.0, 0.1255], ["N", 0.1667, 0.1667, 0.1255], ["N", 0.3333, 0.5, 0.1255], ["N", 0.5, 0.8333, 0.1255], ["N", 0.5, 0.3333, 0.1255], ["N", 0.6667, 0.6667, 0.1255], ["N", 0.8333, 1.0, 0.1255], ["N", 0.6667, 0.1667, 0.1255], ["N", 0.8333, 0.5, 0.1255], ["N", 0.0, 0.8333, 0.1255], ["N", 1.0, 0.3333, 0.1255], ["Ga", 0.1667, 0.6667, 0.1677], ["Ga", 0.3333, 1.0, 0.1677], ["Ga", 0.1667, 0.1667, 0.1677], ["Ga", 0.3333, 0.5, 0.1677], ["Ga", 0.5, 0.8333, 0.1677], ["Ga", 0.5, 0.3333, 0.1677], ["Ga", 0.6667, 0.6667, 0.1677], ["Ga", 0.8333, 1.0, 0.1677], ["Ga", 0.6667, 0.1667, 0.1677], ["Ga", 0.8333, 0.5, 0.1677], ["Ga", 0.0, 0.8333, 0.1677], ["Ga", 1.0, 0.3333, 0.1677], ["N", 0.0, 0.5, 0.1814], ["N", 0.1667, 0.8333, 0.1814], ["N", 0.0, 0.0, 0.1814], ["N", 0.1667, 0.3333, 0.1814], ["N", 0.3333, 0.6667, 0.1814], ["N", 0.3333, 0.1667, 0.1814], ["N", 0.5, 0.5, 0.1814], ["N", 0.6667, 0.8333, 0.1814], ["N", 0.5, 0.0, 0.1814], ["N", 0.6667, 0.3333, 0.1814], ["N", 0.8333, 0.6667, 0.1814], ["N", 0.8333, 0.1667, 0.1814], ["Ga", 0.0, 0.5, 0.2235], ["Ga", 0.1667, 0.8333, 0.2235], ["Ga", 0.0, 0.0, 0.2235], ["Ga", 0.1667, 0.3333, 0.2235], ["Ga", 0.3333, 0.6667, 0.2235], ["Ga", 0.3333, 0.1667, 0.2235], ["Ga", 0.5, 0.5, 0.2235], ["Ga", 0.6667, 0.8333, 0.2235], ["Ga", 0.5, 0.0, 0.2235], ["Ga", 0.6667, 0.3333, 0.2235], ["Ga", 0.8333, 0.6667, 0.2235], ["Ga", 0.8333, 0.1667, 0.2235], ["N", 0.1667, 0.6667, 0.2373], ["N", 0.3333, 1.0, 0.2373], ["N", 0.1667, 0.1667, 0.2373], ["N", 0.3333, 0.5, 0.2373], ["N", 0.5, 0.8333, 0.2373], ["N", 0.5, 0.3333, 0.2373], ["N", 0.6667, 0.6667, 0.2373], ["N", 0.8333, 1.0, 0.2373], ["N", 0.6667, 0.1667, 0.2373], ["N", 0.8333, 0.5, 0.2373], ["N", 0.0, 0.8333, 0.2373], ["N", 1.0, 0.3333, 0.2373], ["H", 0.3333, 1.0, 0.2593], ["H", 0.1667, 0.1667, 0.2593], ["H", 0.3333, 0.5, 0.2593], ["H", 0.5, 0.8333, 0.2593], ["H", 0.6667, 0.6667, 0.2593], ["H", 0.6667, 0.1667, 0.2593], ["H", 0.8333, 0.5, 0.2593], ["H", 0.0, 0.8333, 0.2593], ["H", 1.0, 0.3333, 0.2593], ["O", 0.7625, 0.2149, 0.8916], ["O", 0.8702, 0.1823, 0.643], ["Hf", 0.3926, 0.1756, 0.8748], ["O", 0.7372, 0.409, 0.782], ["O", 0.3675, 0.5347, 0.8057], ["Hf", 0.0717, 0.8507, 0.7638], ["Hf", 0.4587, 0.7703, 0.741], ["O", 0.8518, 0.3888, 0.8416], ["O", 0.0874, 0.4969, 0.8013], ["O", 0.3592, 0.1797, 0.6423], ["Hf", 0.8409, 0.8345, 0.9314], ["O", 0.7046, 0.5315, 0.7291], ["O", 0.3317, 0.7582, 0.8283], ["O", 0.5856, 0.9329, 0.8468], ["Hf", 0.8244, 0.4433, 0.7432], ["Hf", 0.6907, 0.2683, 0.8114], ["Ga", 0.4346, 0.9539, 0.8345], ["Hf", 0.515, 0.1427, 0.6564], ["O", 0.7922, 0.1694, 0.9588], ["O", 0.4441, 0.1767, 0.7434], ["O", 0.3876, 0.0429, 0.6905], ["O", 0.1031, 0.1948, 0.909], ["O", 0.9994, 0.8977, 0.8572], ["O", 0.2268, 0.8448, 0.7871], ["O", 0.9899, 0.5031, 0.6434], ["O", 0.2636, 0.6207, 0.7501], ["Ga", 0.8183, 0.7911, 0.6595], ["O", 0.0006, 0.6483, 0.7479], ["Hf", 0.3037, 0.4004, 0.8428], ["O", 0.1527, 0.7161, 0.6946], ["O", 0.4853, 0.6079, 0.8565], ["O", 0.1422, 0.2972, 0.8076], ["Hf", 0.1746, 0.9299, 0.6851], ["O", 0.8891, 0.4897, 0.6967], ["Hf", 0.509, 0.5139, 0.722], ["O", 0.1726, 0.9455, 0.7278], ["O", 0.2817, 0.1412, 0.9601], ["O", 0.6578, 0.33, 0.962], ["O", 0.6769, 0.8213, 0.6426], ["O", 0.7141, 0.4017, 0.9099], ["O", 0.9813, 0.2948, 0.692], ["Hf", 0.1301, 0.6821, 0.814], ["O", 0.9142, 0.1356, 0.8546], ["Hf", 0.7257, 0.0287, 0.8793], ["Ga", 0.3489, 0.3312, 0.6603], ["Ga", 0.1325, 0.1773, 0.9459], ["O", 0.1854, 0.8475, 0.9638], ["O", 0.6067, 0.707, 0.7457], ["O", 0.9844, 0.9949, 0.9586], ["O", 0.2312, 0.1895, 0.8521], ["Hf", 0.6673, 0.5022, 0.9416], ["O", 0.3983, 0.3359, 0.6988], ["O", 0.4872, 0.4923, 0.6449], ["Hf", 0.7392, 0.8486, 0.775], ["Hf", 0.2014, 0.4217, 0.7723], ["O", 0.8201, 0.2062, 0.8038], ["O", 0.3665, 0.4049, 0.752], ["O", 0.6621, 0.1926, 0.6863], ["O", 0.5956, 0.9677, 0.9133], ["Hf", 0.6721, 0.1966, 0.9319], ["O", 0.0095, 0.4138, 0.7441], ["O", 0.1416, 0.829, 0.6459], ["O", 0.2399, 0.8035, 0.9133], ["O", 0.5437, 0.8172, 0.7838], ["Hf", 0.8521, 0.334, 0.668], ["Hf", 0.5424, 0.0871, 0.7213], ["Ga", 0.743, 0.3732, 0.8728], ["Hf", 0.8685, 0.7265, 0.8363], ["O", 0.4934, 0.086, 0.8049], ["O", 0.1572, 0.3299, 0.9629], ["O", 0.7348, 0.5543, 0.858], ["O", 0.6822, 0.7106, 0.6902], ["O", 0.4388, 0.3781, 0.8771], ["O", 0.6689, 0.6461, 0.9122], ["O", 0.9714, 0.7917, 0.911], ["Hf", 0.123, 0.8326, 0.8833], ["O", 0.8393, 0.9509, 0.8972], ["O", 0.5045, 0.477, 0.9612], ["O", 0.7399, 0.2283, 0.7378], ["O", 0.0261, 0.5385, 0.9589], ["O", 0.5775, 0.2438, 0.8521], ["O", 0.4198, 0.6198, 0.7054], ["Hf", 0.3116, 0.0072, 0.9365], ["O", 0.4903, 0.0128, 0.9594], ["O", 0.5142, 0.9857, 0.6398], ["O", 0.1593, 0.1109, 0.6913], ["O", 0.8816, 0.0399, 0.7037], ["Ga", 0.1781, 0.6893, 0.9461], ["O", 0.8458, 0.6553, 0.6425], ["Hf", 0.911, 0.1868, 0.7328], ["O", 0.3682, 0.6859, 0.6445], ["Ga", 0.5244, 0.8617, 0.9456], ["O", 0.7295, 0.7775, 0.8171], ["O", 0.3145, 0.9739, 0.8576], ["O", 0.4399, 0.9395, 0.7513], ["Ga", 0.9944, 0.6471, 0.6672], ["O", 0.814, 0.6733, 0.9613], ["O", 0.476, 0.148, 0.9121], ["Ga", 0.113, 0.5986, 0.7259], ["Hf", 0.5168, 0.7566, 0.6721], ["O", 0.1541, 0.4133, 0.8584], ["O", 0.9673, 0.7276, 0.8015], ["O", 0.6671, 0.8361, 0.959], ["Ga", 0.3678, 0.0344, 0.7744], ["O", 0.881, 0.8205, 0.7517], ["O", 0.2117, 0.0667, 0.7734], ["O", 0.0434, 0.6856, 0.8519], ["O", 0.2132, 0.0346, 0.9009], ["Ga", 0.8112, 0.7214, 0.7177], ["Hf", 0.0472, 0.0894, 0.8747], ["Hf", 0.9883, 0.3157, 0.8292], ["O", 0.3533, 0.7117, 0.9589], ["Ga", 0.5902, 0.5555, 0.8785], ["O", 0.8115, 0.033, 0.7616], ["Hf", 0.2563, 0.1804, 0.733], ["Hf", 0.0005, 0.1406, 0.6703], ["O", 0.5347, 0.8959, 0.7047], ["Hf", 0.4976, 0.7259, 0.8229], ["O", 0.176, 0.2964, 0.6458], ["O", 0.951, 0.7896, 0.6896], ["O", 0.964, 0.9712, 0.6444], ["O", 0.1092, 0.2365, 0.7462], ["O", 0.6857, 0.3157, 0.6399]]}, "definitions": "The barrier for holes is the channel's valence edge less the insulator's, and that for electrons is the insulator's conduction edge less the channel's. By our own rule, the glass's valence edge passes over one filled level for every 20 anions, which in oxides usually puts it 0.2 to 0.7 eV under the highest, and with nitrogen can put it further. Its conduction edge passes over up to as many empty levels that are spread over fewer than ten atoms.", "run_times": ["r²SCAN and HSE06 on the channel's crystal (4 atoms): 11 s on 16 vCPUs (Intel Xeon).", "melt, quench and vibrations of the glass with PET-MAD, 6 runs (114 atoms): 1,248 to 3,515 s each on 4 vCPUs (AMD EPYC, Intel Xeon).", "r²SCAN relaxation of the glass in the DFT code, 6 runs (114 atoms): 141 to 385 s each on 16 vCPUs (AMD EPYC).", "levels of the glass in the DFT code, once with HSE06 and twice with dielectric-dependent PBE0, 6 runs (114 atoms): 635 to 1,113 s each on 16 vCPUs (AMD EPYC, Intel Xeon).", "melt and quench of the insulator on the channel with PET-MAD, 10 runs (291 atoms): 1,010 to 2,972 s each on 16 vCPUs (AMD EPYC, Intel Xeon).", "r²SCAN relaxation of the stack in the DFT code, 10 runs (381 atoms): 409 to 801 s each on 16 vCPUs (AMD EPYC, Intel Xeon)."]}